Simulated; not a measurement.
{"formula": "La2MgMnO6", "space_group": "R-3", "property": "lattice thermal conductivity", "of": {"temperature_K": 600}, "method": {"name": "the phonons' Boltzmann equation with three-phonon, four-phonon and isotope scattering but none by spins, and wave-like tunnelling between branches, on forces from r²SCAN+U", "program": "The DFT code, phono3py 4.13 and FourPhonon 1.3, with our own scripts for the force constants and the isotopes' scattering", "known_error": "In our test of r²SCAN near 300 K on 7 crystals with such strongly damped phonons, it was typically a factor of 1.4 from the measured value, and mostly too low. None of those was a metal or a magnet, or held hydrogen. Our tests used an earlier version of our scripts."}, "notes": ["The crystal is taken as perfectly ordered, and any mixing of its elements on one kind of site, as in a solid solution, would usually lower the conductivity, and greatly if their masses differ widely.", "The conductivity is a mean over directions, for the perfect lattice as it is at 0 K, whether or not that survives to this temperature.", "The force constants were fitted to the forces in 70 randomly displaced supercells, with Born charges found by perturbation theory with PBEsol+U, on the crystal as relaxed in that, with a U of 3.9 eV on Mn.", "The strongest bonds set the cubic forces' share, which says little of a loosely held atom.", "The carriers' medians are weighted by the heat that each mode carries, and that of the free path needn't be the product of the other two. These medians follow whichever modes still carry the heat, so more scattering can raise them.", "Branches are counted from the lowest at each wavevector.", "The phonons' mesh has 1,215 wavevectors, and a listed mode's share of the heat is that of all its equivalent wavevectors together. The modes nearest Γ also stand for the longer waves that the mesh misses, so their shares, and those of the lowest frequencies, depend on the mesh. The four-phonon rates are sampled at random, so the lifetime and share of a mode that is scattered mostly that way can be far off.", "Tunnelling between branches is in the conductivity, and is left out of the shares of the heat and of the medians.", "The grains' walls are taken to scatter every phonon. The values by axis within one grain have the bulk crystal's tunnelling.", "The heat capacity and the diffusivity too are the vibrations' alone.", "Wavevectors q are in the reciprocal axes of the conventional cell.", "The remaining notes are on the crystal's structure and ground state.", "In our tests on oxides, the gap in r²SCAN with a U missed measured ones by 0.5 eV on average, and was about as often too wide as too narrow.", "r²SCAN+U can choose the wrong magnetic order, or give one to a crystal that really has none."], "caution": "Some of these results are doubtful; see the notes after them.", "values": {"conductivity_W_per_m_K": 1.7, "conductivity_by_axis_W_per_m_K": {"a": 1.6, "b": 1.6, "c": 1.8}, "isotopically_pure_conductivity_W_per_m_K": 1.7, "conductivity_in_100_nm_grains_W_per_m_K": 1.6, "conductivity_by_axis_within_one_100_nm_grain_W_per_m_K": {"a": 1.6, "b": 1.6, "c": 1.8}, "frequency_below_which_heat_is_carried_in_100_nm_grains_cm-1": {"50%": 119, "90%": 446}, "percent_of_heat_by_the_lowest_three_branches_in_100_nm_grains": 44, "lattice_thermal_diffusivity_mm2_per_s": 0.51, "isochoric_heat_capacity_MJ_per_m3_K": 3.31, "heat_carriers": {"median_free_path_nm": 1.0, "median_speed_km_per_s": 2.3, "median_lifetime_ps": 0.56, "percent_of_heat_capacity_that_carries_half_the_heat": 5.4}, "frequency_below_which_heat_is_carried_cm-1": {"50%": 107, "90%": 440}, "percent_of_heat_by_frequency_cm-1": {"0 to 100": 48, "100 to 200": 15, "200 to 300": 9, "300 to 400": 13, "400 to 500": 9, "500 to 600": 5, "over 600": 2}, "percent_of_heat_by_branch": {"1": 13, "2": 27, "3": 7, "4": 4, "5": 3, "6": 2, "7 to 30": 44}, "modes_that_carry_the_most_heat": [{"branch": 2, "at": "q = (1/9, 0, 0)", "equivalent_wavevectors": 6, "frequency_cm-1": 31, "speed_km_per_s": 3.8, "lifetime_ps": 10, "percent_of_heat": 4.7}, {"branch": 2, "at": "q = (1/9, 0, 1/5)", "equivalent_wavevectors": 6, "frequency_cm-1": 35, "speed_km_per_s": 3.6, "lifetime_ps": 6.8, "percent_of_heat": 2.3}, {"branch": 2, "at": "q = (0, 1/9, 1/5)", "equivalent_wavevectors": 6, "frequency_cm-1": 35, "speed_km_per_s": 3.4, "lifetime_ps": 5.0, "percent_of_heat": 1.6}, {"branch": 1, "at": "q = (1/9, 0, 0)", "equivalent_wavevectors": 6, "frequency_cm-1": 26, "speed_km_per_s": 3.5, "lifetime_ps": 3.2, "percent_of_heat": 1.3}, {"branch": 1, "at": "q = (1/9, 0, 1/5)", "equivalent_wavevectors": 6, "frequency_cm-1": 33, "speed_km_per_s": 3.6, "lifetime_ps": 3.7, "percent_of_heat": 1.3}, {"branch": 3, "at": "q = (0, 0, 1/5)", "equivalent_wavevectors": 2, "frequency_cm-1": 34, "speed_km_per_s": 6.7, "lifetime_ps": 3.4, "percent_of_heat": 1.0}, {"branch": 2, "at": "q = (1/9, 0, 2/5)", "equivalent_wavevectors": 6, "frequency_cm-1": 48, "speed_km_per_s": 3.3, "lifetime_ps": 4.5, "percent_of_heat": 1.0}, {"branch": 1, "at": "q = (0, 1/9, 1/5)", "equivalent_wavevectors": 6, "frequency_cm-1": 34, "speed_km_per_s": 3.7, "lifetime_ps": 2.7, "percent_of_heat": 1.0}], "heat_capacity_weighted_anharmonic_linewidth_percent_of_frequency": 6.5, "cubic_forces_at_classical_thermal_displacements_percent_of_harmonic": 18, "four_phonon_percent_of_heat_carrying_phonons_scattering": 27, "tunnelling_percent_of_conductivity": 36}, "structure": {"cell": {"a": 5.517, "c": 13.282}, "sites": [["La", "6c", 0, 0, 0.2505], ["Mg", "3a", 0, 0, 0], ["Mn", "3b", 0, 0, 0.5], ["O", "18f", 0.0138, 0.4483, 0.2479]], "relaxed_in": "r²SCAN+U (U = 1.7 eV on Mn)", "starting_structure": "a calculated one from the Materials Project"}, "ground_state": {"method": "r²SCAN+U", "program": "dft", "energy_above_hull_meV_per_atom": 0, "magnetic_order": "antiferromagnetic"}, "notes_on_the_results": {"notes": ["The Born charges and ε∞ were averaged over the lattice's symmetry, which moved the charges by up to 6% of the largest one.", "The isotopes' scattering is by Tamura's formula, with each atom's density of modes from our own sum over 33,333 wavevectors, in place of phono3py's widths.", "The forces are those of the antiferromagnetic state that was calculated, at 0 K. Its spins then have less symmetry than the crystal, so the fit averages the force constants over their domains, and misses the harmonic forces by 1.0%. Heat that the spins carry is left out, and so is their scattering of phonons. That scattering would lower the lattice's part, above all where the spins are disordered. In our test at 300 K, MnF₂, MnO and MnTe, and NiO and Fe₂O₃ with a U, came out at 0.7 to 1.4 times their measured conductivities, but Cr₂O₃ at 3.4 times.", "The conductivity would be 29% higher without four-phonon scattering, and 1% lower in the relaxation-time approximation.", "Our own correction for the longest sound waves, which phono3py's mesh samples poorly, gives 5% of the conductivity.", "Tunnelling isn't calculated again for the mean values without four-phonon scattering, with one isotope of each element and in grains, but is held at 0.61 W/(m K).", "By the fitted force constants, the lowest optical mode at Γ is 49 cm⁻¹, with 84% of its kinetic energy on O and 16% on La; and the lowest mode of the waves that double the cell, at q = (0, 1/2, 1), is 64 cm⁻¹, with 71% of its kinetic energy on La and 29% on O.", "At 600 K its phonons are strongly damped. Heat then also shifts their frequencies, which is left out, and can change the value by a third or more.", "A separate calculation of its harmonic spectrum, by frozen waves, found no imaginary mode at its own wavevectors."]}, "run_times": {"this_property": ["Drawing of randomly displaced supercells: 2 s on 4 vCPUs (AMD EPYC).", "r²SCAN+U single point, 74 runs (spin-polarised): from 18 s (60 atoms, 6 k-points) to 1.7 min (100 atoms, 6 k-points) on 16 vCPUs, summing to 42 min.", "PBEsol+U single point (20 atoms, 36 k-points, spin-polarised): 16 s on 4 vCPUs (AMD EPYC).", "PBEsol+U single point (20 atoms, 180 k-points, spin-polarised): 18 s on 16 vCPUs (AMD EPYC).", "PBEsol+U relaxation (20 atoms, 36 k-points, spin-polarised, 8 steps): 20 s on 16 vCPUs (AMD EPYC).", "PBEsol+U single point with band energies, 2 runs (20 atoms, 180 k-points, spin-polarised): 22 s (bands at 53 k-points) and 35 s (bands at 154 k-points) on 16 vCPUs (AMD EPYC).", "PBEsol+U DFPT permittivity and Born charges with their ground state (20 atoms, 64 k-points, 64-point k-mesh for the field's response in a reduced basis, spin-polarised): 3.8 min on 16 vCPUs (AMD EPYC).", "phono3py and FourPhonon, phonon Boltzmann transport with three-phonon scattering and randomly sampled four-phonon processes, after a fit of force constants to given forces (10 atoms, 1,215 three-phonon q-points): 4.8 min on 16 vCPUs (AMD EPYC).", "Together these used 14 vCPU-hours."]}}